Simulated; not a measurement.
{"formula": "BaTiO3", "space_group": "R3m", "property": "a dopant's or impurity's charge states, levels and formation energy", "of": {"defect": "Sb on Ba's site"}, "series": ["Guests on Ba's site in BaTiO3 (R3m)", "Sb on Ba's site in different crystals"], "results": {"r²SCAN": {"method": {"name": "r²SCAN supercell at one k-point, searched from several starting structures in PBEsol, corrected for its size, and set against HSE06's band edges, with the energies of the states that are stable or nearly so from a larger supercell of 130 atoms", "program": "VASP 6.6.1 for the supercells and the alignment of the band edges, and our DFT code for the host's permittivities, gap in HSE06 and competing phases, with our own scripts for the search, the relaxations and the size correction", "known_error": "As it's run here, against 16 measured levels of s and p elements on a site (12 in Si or Ge), this method was 0.09 eV off on average, or 7% of the gap (34% at worst), where guessing mid-gap is 31% off. That passed our mark. It gave no value for 2 more. The tests of the method as it's run here weren't blind: the calculation, and our rules for which values count, were refined after results on those cases had been seen, though nothing was fitted to them. Formation energies were checked only for 8 interstitial 3d metals in Si, and were 0.43 eV (16%) from measured ones on average, and mostly too low.", "formation_energies": "They are VASP's, all raised by 0.19 eV, which is our DFT code's difference from it on single points at a charge of +1, each with its own elements. That is because VASP's PAW files here are lighter. At a charge of +3 the shifted energy still lies about 0.17 eV above our DFT code's."}, "values": {"host_band_gap_in_HSE06_eV": 3.96, "stable_charges": [3, 1], "further_charges_may_be_stable": true, "transition_levels": [{"charges": "+3/+1", "above_valence_band_eV": 0.92, "below_conduction_band_eV": 3.04}], "formation_energy_with_fermi_level_at_valence_band_top_eV": {"+3": -3.93, "+2": -2.91, "+1": -2.09}, "formation_energy_with_fermi_level_in_mid_gap_eV": -0.11, "growth_for_these_energies": {"favours_the_defect": "most", "chemical_potentials_from_elements_at_0_K_eV": {"Sb": 0.0, "Ba": -4.54}, "in_equilibrium_with": ["elemental Sb", "solid BaSb₂O₆ from the Materials Project", "solid Ba₄Ti₁₃O₃₀ from the Materials Project"]}, "capture_of_a_carrier": {"charge_before": 3, "captures": "electron", "zero_phonon_line_eV": 2.94, "relaxation_energy_eV": 1.04, "mean_phonon_energy_meV": 58, "huang_rhys_factor": 17.9, "classical_barrier_to_nonradiative_capture_eV": 0.86, "emission_peak_if_radiative_eV": 1.9, "emission_width_at_300_K_eV": 0.65}}, "bader_charges": {"method": "Bader's partition of r²SCAN's density in our DFT code, on VASP's structures and spins, in units of e. They are usually much smaller than formal charges.", "by_the_cell's_charge": {"+3": {"guest": 2.76, "atom_that_it_replaces": 1.58, "nearest_neighbours": [{"element": "O", "count": 5, "mean_charge": -1.26, "in_the_perfect_crystal": -1.29}]}, "+1": {"guest": 1.96, "atom_that_it_replaces": 1.58, "nearest_neighbours": [{"element": "O", "count": 4, "mean_charge": -1.34, "in_the_perfect_crystal": -1.29}]}}}, "second_code": {"method": "Our DFT code repeated the stable states in r²SCAN as single points on VASP's structures and spins, with its own PAW files and its own energies of the elements. It then searched each for a lower electronic state, with the spin free and the atoms held. The structures, the band edges, any change in a larger supercell and any hydrogen-like estimate are taken from the first calculation, so those aren't checked.", "levels_above_valence_band": {"(+3/+1)": {"VASP_eV": 0.92, "dft_eV": 1.0, "difference_as_percent_of_the_gap": 2.1}}, "formation_energy_from_the_elements_in_mid_gap": {"VASP_eV": 4.25, "dft_eV": 4.43, "difference_as_percent": 4.4}, "search_by_charge": {"+3": "It found no state more than 0.05 eV lower.", "+1": "It found no state more than 0.05 eV lower."}}, "g0w0": {"method": "Our DFT code ran G₀W₀ from r²SCAN, without spin–orbit coupling, on the host's own cell, with a k-mesh of 4×4×4, and on the defect's closed shells, with the supercell's 60 sites and one k-point. A closed shell's quasiparticle gives the level with the atoms held, and our own code corrects that for the cell's size, taking its charge as a point. VASP's energy of the relaxation that follows is added where an electron leaves, and subtracted where one arrives. A level that takes several electrons at once is the mean of its steps. These levels weren't converged in the cell's size or checked against measurements, and a d or f level can depend strongly on the functional from which G₀W₀ starts.", "host's_gap_eV": 4.08, "levels": {"(+3/+1)": {"r²SCAN's_level_as_percent_of_HSE06's_gap": 23, "G₀W₀'s_level_above_its_valence_band_eV": 0.72, "as_percent_of_its_gap": 18, "steps": [{"from_charge": 3, "to_charge": 2, "G₀W₀'s_level_with_the_atoms_held_eV": 2.03, "r²SCAN's_relaxation_energy_eV": 1.04, "further_fall_to_the_orientation_as_found_eV": 0.07, "note": "That relaxation is to the final state as relaxed again from its copy nearest the initial structure. The further fall is probably an artefact of this supercell and its k-point. It enters the level as a relaxation does, since the larger supercell's change counts from the orientation as found.", "change_in_a_larger_supercell_eV": -0.03}, {"from_charge": 1, "to_charge": 2, "G₀W₀'s_level_with_the_atoms_held_eV": 0.05, "r²SCAN's_relaxation_energy_eV": 0.45, "change_in_a_larger_supercell_eV": 0.05}]}}}}, "HSE06": {"method": {"name": "HSE06 supercell at one k-point, with the atoms relaxed from where r²SCAN left them after a search in PBEsol, and corrected for its size, with r²SCAN's changes of energy in a larger supercell of 130 atoms", "program": "Our DFT code, after the semilocal runs in VASP 6.6.1, with our own scripts for the search, the relaxations and the size correction", "known_error": "As it's run here, against 18 measured levels of s and p elements on a site (13 in Si or Ge), this method was 0.08 eV off on average, or 9% of the gap (36% at worst), and mostly too high, where guessing mid-gap is 32% off. That passed our mark. The tests of the method as it's run here weren't blind: the calculation, and our rules for which values count, were refined after results on those cases had been seen, though nothing was fitted to them."}, "values": {"host_band_gap_eV": 4.16, "stable_charges": null, "transition_levels": [{"charges": "+3/+1", "above_valence_band_eV": 1.06, "below_conduction_band_eV": 3.1}, {"charges": "+1/0", "above_valence_band_eV": null, "below_conduction_band_eV": null}]}}, "DD-RSH-CAM": {"method": {"name": "DD-RSH-CAM supercell at one k-point, with the atoms relaxed from where r²SCAN left them after a search in PBEsol, and corrected for its size, with r²SCAN's changes of energy in a larger supercell of 130 atoms", "program": "Our DFT code, after the semilocal runs in VASP 6.6.1, with our own scripts for the search, the relaxations and the size correction", "known_error": "As it's run here, against 16 measured levels of s and p elements on a site (13 in Si or Ge), this method was 0.10 eV off on average, or 10% of the gap (42% at worst), and mostly too high, where guessing mid-gap is 31% off. That passed our mark. It gave no value for 2 more. The tests of the method as it's run here weren't blind: the calculation, and our rules for which values count, were refined after results on those cases had been seen, though nothing was fitted to them."}, "values": {"host_band_gap_eV": 5.19, "stable_charges": null, "transition_levels": [{"charges": "+3/+1", "above_valence_band_eV": 1.65, "below_conduction_band_eV": 3.54}, {"charges": "+1/0", "above_valence_band_eV": null, "below_conduction_band_eV": null}]}}}, "agreement": "This defect has no settled list of stable charges in HSE06 or DD-RSH-CAM, so the functionals aren't compared on those, or on whether it has donor or acceptor levels. The one level that can be compared is (+3/+1): r²SCAN, HSE06 and DD-RSH-CAM put it 23%, 25% and 32% of the way up their gaps, and differ by 9% of the gap. Levels that aren't settled in HSE06 and DD-RSH-CAM are left out of this comparison, and may differ more. These results aren't independent: the hybrids start from r²SCAN's structures and spins, or from each other's, and try no other charge, and r²SCAN takes HSE06's band edges.", "formation_energy_from_the_elements_in_mid_gap": {"about": "The guest comes from its element at 0 K, and any atom that it replaces returns to its own, so no compound limits their chemical potentials. The Fermi level is in the middle of HSE06's gap, and each method has its own lowest charge there. The elements have r²SCAN's structures and magnetic orders in each method, but for weak moments and moves worth under 0.05 eV, and any change that r²SCAN found in a larger supercell is added in each. Unless it's noted otherwise, the r²SCAN and rev-vdW-DF2 values are VASP's, shifted by our DFT code's difference from it on single points in r²SCAN. The HSE06 value comes from the same code and supercells as its levels, with no dispersion forces. The rev-vdW-DF2 value comes from single points in VASP on r²SCAN's structures and spins, at each charge within 0.5 eV of the lowest in r²SCAN. HSE06's and rev-vdW-DF2's formation energies haven't been checked against measurements.", "r²SCAN": {"program": "VASP, shifted towards our DFT code", "charge": 1, "energy_eV": 4.43}, "HSE06": {"program": "our DFT code", "charge": 1, "energy_eV": 4.3, "by_charge_with_fermi_level_at_valence_band_top_eV": {"+3": 0.1, "+1": 2.22}}, "rev-vdW-DF2": {"program": "VASP, shifted towards our DFT code", "charge": 1, "energy_eV": 4.39}, "agreement": {"on_the_sign": "they agree", "spread_eV": 0.13, "spread_as_percent_of_the_mean_size": 3}}, "explaining_quantities": {"about": "These are for the first supercell, and the charges that came out stable, except those whose energy is only an estimate. Each functional relaxes from the last one's structure, and stops once it's predicted to gain under 8 meV more (16 in r²SCAN, after its first step), so distances may be a few hundredths of an Å off its own minimum, or still the last one's. One k-point can split bonds that should be equal, by as much as 6% for a soft centre in a narrow gap, and so a splitting of that size doesn't show a real distortion. A guest's move off its site may be false too. Orbitals are Kohn–Sham ones at the supercell's one k-point, which misses the band edges, and count from that functional's own valence-band top with no correction for the cell's charge, so they aren't transition levels. The nearest atoms needn't all be bonded.", "host_band_edges_on_r²SCAN's_structure_with_the_mean_potentials_aligned": {"r²SCAN": {"valence_band_top_eV": 0.0, "conduction_band_bottom_eV": 2.83}, "HSE06": {"valence_band_top_eV": -0.73, "conduction_band_bottom_eV": 3.23}}, "host_static_permittivity_in_r²SCAN_principal_values": [23.8, 46.5, 46.5], "r²SCAN": {"moments_and_shares": "within VASP's atomic spheres", "nearest_atoms_of_the_replaced_atom_Å": {"O": [2.79, 2.79, 2.8, 2.84, 2.84, 2.84, 2.84, 2.84, 2.85, 2.91, 2.91, 2.91]}, "by_charge": {"+3": {"nearest_atoms_Å": {"O": [1.95, 2.02, 2.02, 2.02, 2.03, 3.17, 3.2, 3.47], "Ti": [2.96, 2.98], "Ba": [3.5, 3.5]}, "guest_off_its_site_Å": 0.96, "largest_move_of_a_host_atom_Å": 0.53, "the_cell's_moment_μB": 0, "highest_filled_orbital": {"eV": -0.1, "percent_on_the_guest": 0}, "lowest_empty_orbital": {"eV": 1.15, "percent_on_the_guest": 34}}, "+1": {"nearest_atoms_Å": {"O": [2.12, 2.13, 2.13, 2.14, 2.98, 3.01, 3.01, 3.02], "Ti": [3.22, 3.23, 3.24, 3.25]}, "guest_off_its_site_Å": 0.78, "largest_move_of_a_host_atom_Å": 0.24, "the_cell's_moment_μB": 0, "highest_filled_orbital": {"eV": 0.18, "percent_on_the_guest": 27}, "lowest_empty_orbital": {"eV": 2.75, "percent_on_the_guest": 0}}}}, "HSE06": {"moments_and_shares": "Hirshfeld's and Voronoi's, in our DFT code", "nearest_atoms_of_the_replaced_atom_Å": {"O": [2.77, 2.77, 2.77, 2.84, 2.84, 2.84, 2.84, 2.84, 2.85, 2.93, 2.93, 2.94]}, "by_charge": {"+3": {"is_settled": false, "nearest_atoms_Å": {"O": [1.93, 1.99, 1.99, 2.0, 2.01, 3.24, 3.25, 3.53], "Ti": [2.96, 2.97], "Ba": [3.48, 3.49]}, "guest_off_its_site_Å": 0.99, "largest_move_of_a_host_atom_Å": 0.56, "the_cell's_moment_μB": 0, "highest_filled_orbital": {"eV": -0.09, "percent_on_the_guest": 0}, "lowest_empty_orbital": {"eV": 2.68, "percent_on_the_guest": 39}}, "+1": {"is_settled": false, "nearest_atoms_Å": {"O": [2.11, 2.12, 2.13, 2.14, 3.0, 3.03, 3.03, 3.04], "Ti": [3.23, 3.25, 3.25, 3.28]}, "guest_off_its_site_Å": 0.77, "largest_move_of_a_host_atom_Å": 0.28, "the_cell's_moment_μB": 0, "highest_filled_orbital": {"eV": 0.46, "percent_on_the_guest": 33}, "lowest_empty_orbital": {"eV": 4.1, "percent_on_the_guest": 0}}}}, "DD-RSH-CAM": {"moments_and_shares": "Hirshfeld's and Voronoi's, in our DFT code", "nearest_atoms_of_the_replaced_atom_Å": {"O": [2.77, 2.77, 2.77, 2.84, 2.84, 2.84, 2.84, 2.84, 2.85, 2.94, 2.94, 2.94]}, "by_charge": {"+3": {"is_settled": false, "nearest_atoms_Å": {"O": [1.92, 1.97, 1.97, 1.98, 1.99, 3.26, 3.26, 3.54], "Ti": [2.96, 2.96], "Ba": [3.48, 3.49]}, "guest_off_its_site_Å": 1.0, "largest_move_of_a_host_atom_Å": 0.58, "the_cell's_moment_μB": 0, "highest_filled_orbital": {"eV": -0.08, "percent_on_the_guest": 0}, "lowest_empty_orbital": {"eV": 3.66, "percent_on_the_guest": 40}}, "+1": {"is_settled": false, "nearest_atoms_Å": {"O": [2.1, 2.1, 2.12, 2.12, 3.0, 3.04, 3.04, 3.05], "Ti": [3.21, 3.23, 3.24, 3.27]}, "guest_off_its_site_Å": 0.8, "largest_move_of_a_host_atom_Å": 0.27, "the_cell's_moment_μB": 0, "highest_filled_orbital": {"eV": 0.68, "percent_on_the_guest": 38}, "lowest_empty_orbital": {"eV": 5.16, "percent_on_the_guest": 0}}}}}, "structure": {"host": {"relaxed_in": "r²SCAN", "relaxed_by": "our DFT code", "cell": {"a": 5.68, "c": 6.994}, "sites": [["Ba", "3a", 0, 0, 0], ["Ti", "3a", 0, 0, 0.4865], ["O", "9b", 0.1634, 0.8366, 0.3496]], "starting_structure": "a measured one from the Crystallography Open Database"}, "defect_in_r²SCAN": {"supercell_vectors_Å": [[-5.68, 6.558, -4.663], [2.84, 8.198, 4.663], [5.68, 6.558, -4.663]], "the_16_nearest_atoms_from_the_guest_by_charge_Å": {"+3": [["O", 0.02, -1.12, -1.59], ["O", -1.28, 1.11, -1.09], ["O", 1.3, 1.12, -1.06], ["O", -1.26, -1.42, 0.69], ["O", 1.29, -1.41, 0.7], ["Ti", 0.0, -2.93, -0.47], ["Ti", 0.01, 0.52, -2.93], ["O", -2.96, 0.62, 0.96], ["O", 2.99, 0.62, 0.96], ["O", -1.41, 3.06, 0.86], ["Ba", -2.91, -1.13, -1.58], ["Ba", 2.92, -1.1, -1.59], ["O", 1.45, 3.07, 0.86], ["O", -1.42, -0.25, 3.23], ["O", 1.44, -0.25, 3.22], ["Ti", 2.93, -0.92, 1.91]], "+1": [["O", -1.29, 1.63, 0.44], ["O", -1.28, 0.13, -1.7], ["O", 1.31, 1.62, 0.45], ["O", 1.31, 0.13, -1.68], ["O", -2.85, -0.7, 0.51], ["O", 0.01, -2.37, -1.85], ["O", 2.88, -0.71, 0.51], ["O", 0.01, 0.95, 2.87], ["Ti", 2.94, 1.07, -0.77], ["Ti", -2.95, 1.07, -0.77], ["Ti", 0.0, 2.77, 1.67], ["Ti", 0.0, -0.64, -3.19], ["Ba", 0.01, 2.73, -1.94], ["O", -1.43, -3.15, 0.46], ["O", 1.44, -3.15, 0.47], ["O", 1.44, -1.5, 2.82]]}}}, "notes": {"on all the methods": ["Charges from +3 to +1 were calculated, in a supercell of 60 atoms whose images lie 9.8 Å apart. There, at one mean-value k-point, away from Γ, VASP relaxed 58 defect structures with PBEsol, and then, with r²SCAN, the best at each charge that the defect held. A relaxation stops, often at its first step in the second functional, once it is predicted to gain under 4 meV more in the first or 8 meV in the second (16 after its first step), and that gain is counted. One that runs out of steps may have up to 50 meV left. The size correction (after Kumagai and Oba) uses a static permittivity of 24 to 47 by axis. Of the structures in PBEsol, 36 began from random distortions, at charges of +3, +2 and +1, and three of these came to no usable end. Where PBEsol left other forms near the best there, the lowest few were relaxed in r²SCAN too. Last, three in PBEsol began from the best structure of a nearby charge. That stage found no clearly lower state that is counted. Since the first supercell's size can decide between close structures, five more of them, at charges of +3, +2 and +1, were relaxed in r²SCAN in a larger one too. For the charge +3 such a structure lies 0.38 eV (10% of HSE06's gap) below the earlier choice there, and 0.07 eV below it in the first supercell. It takes that one's place in both cells. For the charge +2 such a structure lies 0.13 eV (3% of HSE06's gap) below the earlier choice there, and 0.07 eV above it in the first supercell. It takes that one's place in both cells. A structure that was replaced didn't go on to the hybrids, in which it could be the lower.", "Only the nearest neighbours are listed, so longer bonds may be left out.", "Every value leaves out spin–orbit coupling, which in r²SCAN hardly changes the host's gap.", "The host was relaxed with its symmetry kept. On a coarser k-mesh that both codes took, VASP's gap with the supercell's PAW files differs from our DFT code's in HSE06 by −0.079 eV (−2.0%), and in DD-RSH-CAM by −0.089 eV (−1.8%). The conduction-band bottom is set by our DFT code's gap, so depths below it from VASP's cells would change by as much against VASP's own.", "DD-RSH-CAM's share of exact exchange comes from the electronic permittivity in r²SCAN, and wasn't made self-consistent. Fitted to the screening in the random-phase approximation on r²SCAN's bands, its inverse range is 1.46 Å⁻¹.", "The search can still miss a lower structure. In 91 settled defects of a random sample, twelve further random starting structures at each charge that they held lowered the least energy at some Fermi level by over 0.1 eV in 11, in r²SCAN's first supercell. The median of those falls was 0.4 eV (17% of the gap), and the largest 1.9 eV. Counting unstable charges too, 27 of 424 states fell by over 0.1 eV. This record's values include no such further random structures.", "To scale any error here, 0.1 eV is 2.5% of this crystal's gap in HSE06. The tests and other runs of ours that the methods' notes cite mostly used earlier builds of the programs."], "on r²SCAN": ["Aligned by the mean electrostatic potential, HSE06's valence-band top lies 0.73 eV below r²SCAN's, and its conduction-band bottom 0.41 eV above r²SCAN's, whose gap is 2.83 eV with the supercell's settings. Unless it is said below, a deep level stays put while those edges move, so its depth changes by that edge's shift.", "With r²SCAN, VASP also relaxed the states that are stable or nearly so in a larger supercell, of 130 atoms whose images lie 12.7 Å apart, and corrected them likewise. That changed their energies by +0.08 eV at +3, +0.05 eV at +2 and +0.10 eV at +1. The results include those changes, while the structures and the relaxation that follows a capture are the first cell's. Any other charge takes the change of the nearest one that was repeated, or of that one's earlier structure where the larger cell chose another. Counting from the valence-band top, and with the structures that the larger cell chose, the first cell alone gave (+3/+1) at 0.91 eV; (+1/0) not settled. A still larger cell might move the formation energy by up to as much again, either way.", "The level (+3/+1) takes more than one electron at once, but there the charge +2 lies 0.10 eV higher, so near that a negative U isn't shown. It isn't known whether the defect can turn negative.", "At a charge of +3, it has 5 O at 1.95 to 2.03 Å, where Ba had 12 O at 2.78 to 2.93 Å (of which 7 O are now 3.17 to 3.88 Å away), and lies 1.0 Å off the site. At a charge of +1, it has 7 O at 2.12 to 3.02 Å, where Ba had 12 O at 2.78 to 2.93 Å (of which 5 O are now 3.01 to 3.52 Å away), and lies 0.8 Å off the site.", "At a charge of +3 the defect can capture an electron from the conduction-band bottom, which frees 2.94 eV. The atoms then move, by 2.6 amu^½ Å in mass-weighted distance, and give 1.04 eV to phonons, so the emission peaks at 1.90 eV. Of that relaxation, 0.27 eV is the correction for the cell's size, mostly for the ions' polarisation beyond it. The motion and its forces are only those within the cell. By the forces that set off that motion, the phonons' mean energy is 58 meV, and so the Huang–Rhys factor is 18. That makes the band 0.58 eV wide at half its height in the cold, and 0.65 eV at 300 K. The two states' parabolas cross 0.86 eV up, which is the classical barrier to capture without light. Any error in HSE06's gap passes into these energies. The two charges' structures weren't found in matching places and orientations, and copies that are alike in the crystal can differ in energy in this supercell at its one k-point. So the final state was relaxed again from its copy nearest the initial structure, and ended 0.07 eV higher. The forces lead towards that copy, so the relaxation and distance above are to it. This capture is at the level (+3/+2), 1.02 eV above the valence-band top and 2.94 eV below the conduction-band bottom. That isn't among the levels above, since the state at a charge of +2 misses being stable by 0.10 eV where it comes nearest. In that state, with one unpaired electron and 83% of the atoms' spin on one Sb and four O, it has 5 O at 1.98 to 2.19 Å, where Ba had 12 O at 2.78 to 2.93 Å (of which 7 O are now 3.08 to 3.77 Å away), and lies 0.8 Å off the site. Stiff modes rule the phonons' mean energy, so the Huang–Rhys factor is a lower bound. The electron is taken from its band's edge, though by this method it first traps itself in this crystal, by 0.26 eV, which would lower the zero-phonon line by as much. In our tests of an earlier version of this method in GaN, emission peaks were 0.15 to 0.9 eV too low, or 4 to 26% of its gap.", "These further numbers aren't settled. With a calculated band mass of 1.6 free-electron masses, a hydrogen-like model would bind the electron at a charge of 0 by roughly 0.016 eV.", "No charge more negative than +1 was calculated. The defect may rearrange again to take more carriers, so which of those are stable isn't known.", "These numbers aren't settled, and are only for information. With the Fermi level at the valence-band top, the formation energy came out at 1.86 eV or less at a charge of 0. A bound isn't a run's energy, but that of the next charge with a weakly bound carrier added.", "O₂ is taken as no richer than at 1000 K and 1 bar, and all else is at 0 K. With the Fermi level less than 2.09 eV above the valence-band top its energy is below zero, so it would form until it had pushed the Fermi level back.", "In such a compound of Ti, HSE06's gap may be too wide as well as too narrow, and the levels' depths err with it. The edges' error also passes into the formation energies of charged states, and of those with a shallow or localised carrier.", "The chemical potentials rest on energies at 0 K in r²SCAN, by our DFT code, of the elements, the host and any competing phases, each relaxed within its symmetry and searched for lower magnetic states in small cells. Those phases were picked from lists of known and predicted crystals by earlier calculations and learned potentials' estimates, so one may have been missed. Unmeasured cells that seem to be only the host with a little of the guest weren't counted."], "on HSE06": ["Our DFT code then relaxed the perfect cell and three of the defect's structures in HSE06, on the same lattice. The perfect cell's atoms moved by up to 0.04 Å, which gained 0.23 eV, and the defect's structures were given the same moves beforehand. The valence-band top and the gap of 4.16 eV are HSE06's by our DFT code for the crystal's own cell, whose atoms were relaxed likewise, but on a k-mesh and with its symmetry kept. That widened the gap by 0.20 eV.", "The study in r²SCAN has these doubts. No charge more negative than +1 was calculated. The defect may rearrange again to take more carriers, so which of those are stable isn't known. The hybrid started only from its structures, so a level beside a charge of 0 isn't settled here either.", "At each structure's end our DFT code searched for a lower electronic state, with the net spin free. The atoms were held in that search, so it can miss a state that is lower only once they have moved. For the states that count it found none more than 0.03 eV lower.", "With r²SCAN, VASP also relaxed the states that are stable or nearly so in a larger supercell, of 130 atoms whose images lie 12.7 Å apart, and corrected them likewise. That changed their energies by +0.08 eV at +3, +0.05 eV at +2 and +0.10 eV at +1. HSE06 wasn't run in that cell, and its energies at those charges are given the same changes. Any other charge takes the change of the nearest one that was repeated, or of that one's earlier structure where the larger cell chose another.", "As the Fermi level rises through the gap, the defect's charge seems to go from +3 to +1, then 0. (+3/+1) lies 1.06 eV above the valence-band top and 3.10 eV below the conduction-band bottom. It takes more than one electron at once (negative U), and there the charge +2 lies 0.26 eV higher. (+1/0) isn't settled: at a charge of 0, its electron might trap itself in so polar a crystal, and no distortion that would trap it was calculated. It isn't known whether the defect can turn negative.", "Counting from the valence-band top, the study from r²SCAN's energies, in HSE06's gap of 3.96 eV on r²SCAN's structure, has (+3/+1) at 0.92 eV; (+1/0) not settled. Not all of that study's levels are settled.", "At a charge of +3, it has 5 O at 1.93 to 2.01 Å, where Ba had 12 O at 2.75 to 2.95 Å (of which 7 O are now 3.24 to 3.93 Å away), and lies 1.0 Å off the site. At a charge of +1, it has 7 O at 2.11 to 3.03 Å, where Ba had 12 O at 2.75 to 2.95 Å (of which 5 O are now 3.04 to 3.54 Å away), and lies 0.8 Å off the site.", "The defect's own relaxation in HSE06 gained 0.13 eV at +3, 0.10 eV at +2 and 0.11 eV at +1.", "The following capture's numbers are only for information, and aren't settled, since one of its two states isn't counted as stable. At a charge of +3 the defect can capture an electron from the conduction-band bottom, which frees 2.84 eV. The atoms then move, by 2.8 amu^½ Å in mass-weighted distance, and give 1.31 eV to phonons, so the emission peaks at 1.54 eV. Of that relaxation, 0.26 eV is the correction for the cell's size, mostly for the ions' polarisation beyond it. The motion and its forces are only those within the cell. By the forces that set off that motion, the phonons' mean energy is 59 meV, and so the Huang–Rhys factor is 22. That makes the band 0.65 eV wide at half its height in the cold, and 0.73 eV at 300 K. The two states' parabolas cross 0.45 eV up, which is the classical barrier to capture without light. Any error in HSE06's gap passes into these energies. This capture is at the level (+3/+2), 1.32 eV above the valence-band top and 2.84 eV below the conduction-band bottom. That isn't among the levels above, since the state at a charge of +2 misses being stable by 0.26 eV where it comes nearest. In that state, with one unpaired electron and 35% of the atoms' spin on one Sb, it has 5 O at 1.98 to 2.18 Å, where Ba had 12 O at 2.75 to 2.95 Å (of which 7 O are now 3.12 to 3.78 Å away), and lies 0.8 Å off the site.", "In such a compound of Ti, HSE06's gap may be too wide as well as too narrow, and the levels' depths err with it."], "on DD-RSH-CAM": ["Our DFT code then relaxed the perfect cell and three of the defect's structures in DD-RSH-CAM, on the same lattice. The perfect cell's atoms moved by up to 0.04 Å, which gained 0.33 eV, and the defect's structures were given the same moves beforehand. The valence-band top and the gap of 5.19 eV are DD-RSH-CAM's by our DFT code for the crystal's own cell, whose atoms were relaxed likewise, but on a k-mesh and with its symmetry kept. That widened the gap by 0.26 eV. DD-RSH-CAM's share of exact exchange falls from 100% at short range to 19% at long range, which is the inverse of the crystal's electronic permittivity, and is half way between at 0.3 Å. Where a band edge is made of d levels whose shell isn't full, DD-RSH-CAM's gap can be far too wide: by 1 to 3 eV in the monoxides from MnO to NiO (Liu et al., 2020, J. Phys.: Condens. Matter 32, 015502). In our tests it is 0.7 eV too wide in TiO₂, whose shell is empty, and in LiCoO₂, whose cobalt has no moment, it is 6.5 eV where HSE06 gives 4.2.", "The study in r²SCAN has these doubts. No charge more negative than +1 was calculated. The defect may rearrange again to take more carriers, so which of those are stable isn't known. The hybrid started only from its structures, so a level beside a charge of 0 isn't settled here either.", "At each structure's end our DFT code searched for a lower electronic state, with the net spin free. The atoms were held in that search, so it can miss a state that is lower only once they have moved. For the states that count it found none more than 0.03 eV lower.", "With r²SCAN, VASP also relaxed the states that are stable or nearly so in a larger supercell, of 130 atoms whose images lie 12.7 Å apart, and corrected them likewise. That changed their energies by +0.08 eV at +3, +0.05 eV at +2 and +0.10 eV at +1. DD-RSH-CAM wasn't run in that cell, and its energies at those charges are given the same changes. Any other charge takes the change of the nearest one that was repeated, or of that one's earlier structure where the larger cell chose another.", "As the Fermi level rises through the gap, the defect's charge seems to go from +3 to +1, then 0. (+3/+1) lies 1.65 eV above the valence-band top and 3.54 eV below the conduction-band bottom. It takes more than one electron at once (negative U), and there the charge +2 lies 0.28 eV higher. (+1/0) isn't settled: at a charge of 0, its electron might trap itself in so polar a crystal, and no distortion that would trap it was calculated. It isn't known whether the defect can turn negative.", "Counting from the valence-band top, the study from r²SCAN's energies, in HSE06's gap of 4.0 eV, has (+3/+1) at 0.92 eV; (+1/0) not settled. That puts (+3/+1) 3.04 eV below HSE06's conduction-band bottom. Not all of that study's levels are settled.", "At a charge of +3, it has 5 O at 1.92 to 1.99 Å, where Ba had 12 O at 2.75 to 2.96 Å (of which 7 O are now 3.26 to 3.94 Å away), and lies 1.0 Å off the site. At a charge of +1, it has 6 O at 2.10 to 3.04 Å, where Ba had 12 O at 2.75 to 2.96 Å (of which 6 O are now 3.04 to 3.56 Å away), and lies 0.8 Å off the site.", "The defect's own relaxation in DD-RSH-CAM gained 0.22 eV at +3, 0.15 eV at +2 and 0.15 eV at +1.", "The following capture's numbers are only for information, and aren't settled, since one of its two states isn't counted as stable. At a charge of +3 the defect can capture an electron from the conduction-band bottom, which frees 3.27 eV. The atoms then move, by 2.9 amu^½ Å in mass-weighted distance, and give 1.36 eV to phonons, so the emission peaks at 1.91 eV. Of that relaxation, 0.25 eV is the correction for the cell's size, mostly for the ions' polarisation beyond it. The motion and its forces are only those within the cell. By the forces that set off that motion, the phonons' mean energy is 61 meV, and so the Huang–Rhys factor is 22. That makes the band 0.68 eV wide at half its height in the cold, and 0.75 eV at 300 K. The two states' parabolas cross 0.67 eV up, which is the classical barrier to capture without light. Any error in DD-RSH-CAM's gap passes into these energies. The two charges' structures weren't found in matching places and orientations, and copies that are alike in the crystal can differ in energy in this supercell at its one k-point. So the final state was relaxed again from its copy nearest the initial structure, and ended 0.06 eV higher. The forces lead towards that copy, so the relaxation and distance above are to it. This capture is at the level (+3/+2), 1.92 eV above the valence-band top and 3.27 eV below the conduction-band bottom. That isn't among the levels above, since the state at a charge of +2 misses being stable by 0.28 eV where it comes nearest. In that state, with one unpaired electron and 35% of the atoms' spin on one Sb, it has 5 O at 1.96 to 2.16 Å, where Ba had 12 O at 2.75 to 2.96 Å (of which 7 O are now 3.13 to 3.80 Å away), and lies 0.8 Å off the site."]}, "run_times": ["HSE06 single point, with a search for lower states, in our DFT code, 2 runs (60 atoms): 247 to 259 s each on 8 vCPUs (AMD EPYC).", "HSE06 relaxation, with a search for lower states, in our DFT code, 5 runs (60 atoms): 240 to 2,901 s each on 8 vCPUs (AMD EPYC, Intel Xeon).", "HSE06 band edges of the host in our DFT code (5 atoms): 7 s on 16 vCPUs (AMD EPYC).", "HSE06 relaxation of the host's own cell in our DFT code (5 atoms): 13 s on 8 vCPUs (AMD EPYC).", "HSE06 band edges of the host in our DFT code (5 atoms): 16 s on 8 vCPUs (Intel Xeon).", "DD-RSH-CAM single point, with a search for lower states, in our DFT code, 2 runs (60 atoms): 341 to 431 s each on 8 vCPUs (AMD EPYC, Intel Xeon).", "DD-RSH-CAM relaxation, with a search for lower states, in our DFT code, 5 runs (60 atoms): 403 to 6,333 s each on 8 vCPUs (AMD EPYC, Intel Xeon).", "DD-RSH-CAM band edges of the host in our DFT code (5 atoms): 13 s on 16 vCPUs (AMD EPYC).", "DD-RSH-CAM relaxation of the host's own cell in our DFT code (5 atoms): 23 s on 8 vCPUs (AMD EPYC).", "DD-RSH-CAM band edges of the host in our DFT code (5 atoms): 83 s on 8 vCPUs (Intel Xeon).", "HSE06 single point of a reference in our DFT code, 2 runs (1 to 2 atoms): 19 to 36 s each on 8 vCPUs (AMD EPYC).", "r²SCAN single point, with a search for lower states, in our DFT code, 3 runs (60 atoms): 25 to 66 s each on 8 vCPUs (AMD EPYC).", "r²SCAN single point of a reference in our DFT code, 2 runs (1 to 2 atoms): 2 to 5 s each on 8 vCPUs (AMD EPYC).", "G₀W₀ of the host in our DFT code (5 atoms): 6 s on 16 vCPUs (AMD EPYC).", "G₀W₀ of a doped supercell in our DFT code, 2 runs (60 atoms): 77 to 80 s each on 16 vCPUs (AMD EPYC)."]}